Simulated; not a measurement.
{"formula": "Rb3BiNp2Se6", "space_group": "C2/m", "property": "magnetic ground state among collinear orders", "method": {"name": "r²SCAN+rVV10", "program": "dft", "known_error": "On compounds of Ce, Yb and the actinides in our tests, it told rightly whether a magnet has a net moment or is an antiferromagnet in 29 of 41, and gave moments to 30 of 43 that have no magnetic order."}, "notes": ["The moments are spins alone, and a site's is that within a sphere whose radius is about 0.4 of its atom's shortest bond.", "The values with spin–orbit coupling rest on a further run, with no atom moved and the spins started along c. All the others leave it out. A small change in an actinide's spin doesn't show that the coupling matters little.", "A partly filled 5f shell has several states in r²SCAN, and a calculation can end in one that is up to 0.1 eV per atom above the lowest, with another gap and another ranking of the magnetic orders.", "The moments on neptunium are the spins alone, without the orbital moment, which opposes the spin and is usually as large or larger. The real moments on neptunium, and their order, may be quite different, or they may vanish.", "r²SCAN puts the filled 5f levels of neptunium too high and the empty ones too low, so the real gap may be much wider than r²SCAN's.", "The ground state's two gaps alone don't show whether spin–orbit coupling has inverted the bands.", "With spin–orbit coupling a gap in r²SCAN+rVV10 is usually too narrow, unless the bands are inverted, so it needn't be nearer the real one than the gap without."], "caution": "Some of these results are doubtful; see the notes after them.", "structure": {"cell": {"a": 7.52, "b": 12.932, "c": 8.269, "beta": 107.37}, "sites": [["Rb", "2a", 0, 0, 0], ["Rb", "4g", 0, 0.335, 0], ["Bi", "2d", 0, 0.5, 0.5], ["Np", "4h", 0, 0.1679, 0.5], ["Se", "4i", 0.2339, 0, 0.7023], ["Se", "8j", 0.2353, 0.3328, 0.7031]], "relaxed_in": "r²SCAN+rVV10", "starting_structure": "a calculated one from the Alexandria database"}, "values": {"magnetic_order": "ferromagnetic", "kind_of_order_is_decided_in_this_method": false, "net_moment_μB_per_formula_unit": 8.0, "magnetisation_T": 0.24, "site_moments_μB": {"Np": 3.76}, "with_spin_orbit": {"sizes_of_spin_moments_μB": {"Np": 3.62}, "net_spin_moment_μB_per_formula_unit": 7.75}, "without_it_on_the_same_k_points": {"sizes_of_spin_moments_μB": {"Np": 3.76}, "net_spin_moment_μB_per_formula_unit": 8.0}, "list_of_orders": [{"order": "parallel spins", "energy_meV_per_magnetic_atom": 0}, {"order": "spins opposed in none of the Np–Np pairs at 4.32 Å, none at 4.34 Å and all at 8.27 Å", "energy_meV_per_magnetic_atom": 0.2}, {"order": "spins opposed in none of the Np–Np pairs at 4.32 Å, all at 4.34 Å and none at 8.27 Å", "energy_meV_per_magnetic_atom": 3.3}, {"order": "spins opposed in none of the Np–Np pairs at 4.32 Å, all at 4.34 Å and all at 8.27 Å", "energy_meV_per_magnetic_atom": 3.4}, {"order": "spins opposed in all of the Np–Np pairs at 4.32 Å, all at 4.34 Å and all at 8.27 Å", "energy_meV_per_magnetic_atom": 6.8}]}, "ground_state": {"method": "r²SCAN+rVV10", "program": "dft", "energy_above_hull_meV_per_atom": 0}, "notes_on_the_results": {"notes": ["By their coarse meshes of k-points, the list's energies can be several meV off.", "The magnetic order is undecided, since the lowest states are too close to rank with confidence. One of them has opposed spins and no net moment, and the values are for another.", "No state is clearly lower than this one, of those found from 13 collinear starts. The list's distances and energies, per Np, are from rougher runs with fewer k-points, on the structure relaxed from parallel spins. With the two compared states relaxed and with the full k-points, the best other state (spins opposed in 1/4 of the pairs at 4.32 Å, half at 4.34 Å and none at 8.27 Å) lies 0.8 meV per Np lower. That is so slight that parallel spins are shown by convention. The best other state turns over less often than the simplest orders do, as with two layers up and two down, or unevenly, as with one spin in four. Against parallel spins, the lowest of the simplest lies at 0.0 meV per Np with the full k-points. The gap depends on the order: in r²SCAN+rVV10 and on the same k-points, another state, with opposed spins and no net moment, has a gap that is 0.22 eV wider. The list leaves out further states, from +4.7 up."]}}